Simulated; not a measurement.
{"formula": "Ag3I2F", "space_group": "Cmcm", "property": "effective masses", "method": {"name": "r²SCAN+rVV10 without spin–orbit coupling or phonons, as the bare bands' conductivity masses, averaged over each edge's carriers at 300 K", "program": "The DFT code and BoltzTraP2 26.3.1", "known_error": "In our tests against HSE06 with spin–orbit coupling, r²SCAN's mean masses were 8% off for the electrons of 12 semiconductors and 13% off for the holes of nine, which were mostly too light."}, "notes": ["The layers lie in the bc plane.", "A carrier's mass is the harmonic mean over directions.", "The distance to the next band is the least at one k-point, among the states within 0.1 eV of the edge.", "Spin–orbit coupling on its heavy atoms can change the masses markedly.", "Coordinates of k are in the reciprocal axes of the conventional cell.", "The remaining notes are on the crystal's structure and ground state.", "r²SCAN+rVV10 puts Cu's and Ag's filled d levels too high, so such a compound's gap is typically 1 to 2 eV too narrow, and can close."], "values": {"electron_mass_mₑ": 0.33, "electron_masses_by_direction_mₑ": {"along b": 0.25, "along c": 0.32, "along a": 0.49}, "electron_mass_within_layers_mₑ": 0.28, "electron_density_of_states_mass_mₑ": 0.33, "effective_density_of_conduction_states_at_300_K_per_cm3": 4.8e+18, "conduction_bottom_at": "Γ", "distance_to_the_next_conduction_band_eV": 1.38, "hole_mass_mₑ": 1.5, "hole_masses_by_direction_mₑ": {"along a": 0.86, "along b": 1.9, "along c": 3.4}, "hole_mass_within_layers_mₑ": 2.5, "hole_density_of_states_mass_mₑ": 3.2, "effective_density_of_valence_states_at_300_K_per_cm3": 1.4e+20, "valence_top_at": "near k = (1, 0, 0.27)", "distance_to_the_next_valence_band_eV": 0.11}, "structure": {"cell": {"a": 14.571, "b": 7.084, "c": 5.957}, "sites": [["Ag", "4c", 0, 0.0364, 0.25], ["Ag", "8e", 0.3835, 0, 0], ["I", "8g", 0.1566, 0.8129, 0.25], ["F", "4c", 0, 0.351, 0.25]], "relaxed_in": "r²SCAN+rVV10", "starting_structure": "a calculated one from the Alexandria database"}, "ground_state": {"method": "r²SCAN+rVV10", "program": "dft", "energy_above_hull_meV_per_atom": 37, "magnetic_order": "none"}, "run_times": {"this_property": ["r²SCAN+rVV10 single point with band energies, 6 runs (12 atoms, 36 k-points): from 13 s (bands at 36 k-points) to 31 s (bands at 320 k-points) on 16 vCPUs (Intel Xeon), summing to 2.0 min.", "r²SCAN+rVV10 single point with band energies (12 atoms, 36 k-points, bands at 1 k-point): 13 s on 4 vCPUs (Intel Xeon).", "BoltzTraP2, band interpolation and Boltzmann transport (12 atoms, 5 bands, 569 irreducible k-points): 18 s on 4 vCPUs (AMD EPYC).", "Together these used 35 vCPU-minutes."]}}